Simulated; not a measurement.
{"formula": "LiH", "space_group": "Fm-3m", "property": "formation and cohesive energy", "units": {"formation energy": "eV per atom", "cohesive energy": "eV per atom"}, "notes": ["The measured volume is a single paper's, mostly at room temperature, and other papers' can differ from it by 1 or 2%.", "These energies are for 0 K, without zero-point motion, and without spin–orbit coupling unless their method names it.", "The starting structure is a measured one, of the deuterated compound, from the Crystallography Open Database, with 2 atoms in the primitive cell.", "A method without structure_from relaxed the crystal itself. Its time sums all of its runs on this crystal, with any search of magnetic orders. A method with structure_from starts from that ground state, whose runs its time leaves out, and so does one with relaxed_again_from, which then relaxes the crystal by its own method. Runs on elements and free atoms, which many crystals share, are mostly left out too. Machines differ, so like runs' times can differ severalfold. K-points are counted before symmetry."], "calculated": {"learned potentials": [{"method": "MACE-MPA-0 (a learned potential that was trained on PBE), at its own relaxed structure and not DFT's", "program": "UPET 0.3.1; MACE 0.3.16; ASE 3.30", "values": {"formation energy": -0.409}, "vCPU_hours": 0.12, "longest_run": "The learned potentials MACE-MPA-0, PET-MAD, PET-OMat and PET-OMATPES, relaxation in each (11 atoms): 32 s on 4 vCPUs (AMD EPYC)", "time_is_shared_with": ["PET-MAD", "PET-OMATPES", "PET-OMat"]}, {"method": "PET-MAD (a learned potential that was trained on r²SCAN), at its own relaxed structure and not DFT's", "program": "UPET 0.3.1; MACE 0.3.16; ASE 3.30", "values": {"formation energy": -0.473}, "vCPU_hours": 0.12, "longest_run": "The learned potentials MACE-MPA-0, PET-MAD, PET-OMat and PET-OMATPES, relaxation in each (11 atoms): 32 s on 4 vCPUs (AMD EPYC)", "time_is_shared_with": ["PET-OMATPES", "PET-OMat", "MACE-MPA-0"]}, {"method": "PET-OMat (a learned potential that was trained on PBE), at its own relaxed structure and not DFT's", "program": "UPET 0.3.1; MACE 0.3.16; ASE 3.30", "values": {"formation energy": -0.416}, "vCPU_hours": 0.12, "longest_run": "The learned potentials MACE-MPA-0, PET-MAD, PET-OMat and PET-OMATPES, relaxation in each (11 atoms): 32 s on 4 vCPUs (AMD EPYC)", "time_is_shared_with": ["PET-MAD", "PET-OMATPES", "MACE-MPA-0"]}, {"method": "PET-OMATPES (a learned potential that was trained on r²SCAN), at its own relaxed structure and not DFT's", "program": "UPET 0.3.1; MACE 0.3.16; ASE 3.30", "values": {"formation energy": -0.487}, "vCPU_hours": 0.12, "longest_run": "The learned potentials MACE-MPA-0, PET-MAD, PET-OMat and PET-OMATPES, relaxation in each (11 atoms): 32 s on 4 vCPUs (AMD EPYC)", "time_is_shared_with": ["PET-MAD", "PET-OMat", "MACE-MPA-0"]}], "the local density approximation": [{"method": "LDA", "program": "our DFT code", "notes": ["Its PAW files were made for PBE, and in tests two programs' LDA formation energies typically differed by 0.01 eV per atom, and by 0.02 in oxides."], "values": {"formation energy": -0.548}, "vCPU_hours": 0.0044, "longest_run": "Our DFT code, LDA single point (2 atoms, 8×8×8 k-mesh, spin-polarised): 1 s on 4 vCPUs (Intel Xeon)"}], "GGAs": [{"method": "AM05", "program": "VASP 6.6.1", "notes": ["H₂ and N₂ may have been run in smaller boxes in this functional, which moves their energies by about 4 and 3 meV per atom."], "values": {"formation energy": -0.38}}, {"method": "BLYP", "program": "our DFT code", "values": {"formation energy": -0.483}, "vCPU_hours": 0.0056, "longest_run": "Our DFT code, BLYP single point (2 atoms, 8×8×8 k-mesh, spin-polarised): 1 s on 4 vCPUs (Intel Xeon)"}, {"method": "PBE", "program": "VASP 6.6.1", "values": {"formation energy": -0.417}}, {"method": "PBE", "program": "our DFT code", "values": {"formation energy": -0.416}, "vCPU_hours": 0.0078, "longest_run": "Our DFT code, PBE relaxation (2 atoms, 8×8×8 k-mesh, 3 steps): 3 s on 4 vCPUs (Intel Xeon)"}, {"method": "PBEsol", "program": "our DFT code", "values": {"formation energy": -0.448}, "vCPU_hours": 0.0067, "longest_run": "Our DFT code, PBEsol single point with band energies (2 atoms, 8×8×8 k-mesh, bands at 133 k-points): 2 s on 4 vCPUs (Intel Xeon)"}, {"method": "PBEsol", "program": "VASP 6.6.1", "values": {"formation energy": -0.448}}, {"method": "revPBE", "program": "our DFT code", "values": {"formation energy": -0.353}, "vCPU_hours": 0.0044, "longest_run": "Our DFT code, revPBE single point (2 atoms, 8×8×8 k-mesh, spin-polarised): 1 s on 4 vCPUs (Intel Xeon)"}, {"method": "RPBE", "program": "our DFT code", "values": {"formation energy": -0.351}, "vCPU_hours": 0.0056, "longest_run": "Our DFT code, RPBE single point (2 atoms, 8×8×8 k-mesh, spin-polarised): 1 s on 4 vCPUs (Intel Xeon)"}], "GGAs with dispersion forces": [{"method": "BEEF-vdW", "program": "VASP 6.6.1", "values": {"formation energy": -0.426}}, {"method": "optB86b-vdW", "program": "VASP 6.6.1", "values": {"formation energy": -0.474}}, {"method": "optB88-vdW", "program": "VASP 6.6.1", "values": {"formation energy": -0.515}}, {"method": "PBE+D3", "program": "our DFT code", "values": {"formation energy": -0.502}, "vCPU_hours": 0.0078, "longest_run": "Our DFT code, PBE+D3 single point (2 atoms, 8×8×8 k-mesh, spin-polarised): 2 s on 4 vCPUs (Intel Xeon)"}, {"method": "rev-vdW-DF2", "program": "VASP 6.6.1", "values": {"formation energy": -0.471}}, {"method": "revPBE+D3", "program": "our DFT code", "values": {"formation energy": -0.526}, "vCPU_hours": 0.0056, "longest_run": "Our DFT code, revPBE+D3 single point (2 atoms, 8×8×8 k-mesh, spin-polarised): 1 s on 4 vCPUs (Intel Xeon)"}, {"method": "rVV10", "program": "VASP 6.6.1", "values": {"formation energy": -0.487}}, {"method": "vdW-DF-cx", "program": "VASP 6.6.1", "values": {"formation energy": -0.445}}, {"method": "vdW-DF2", "program": "VASP 6.6.1", "values": {"formation energy": -0.561}}, {"method": "vdW-DF3-opt2", "program": "VASP 6.6.1", "values": {"formation energy": -0.487}}, {"method": "BEEF-vdW, with its ensemble's spread", "program": "VASP 6.6.1", "relaxed_again_from": "r²SCAN", "uncertainty_of_the_calculation": {"formation energy": 0.14}, "values": {"formation energy": -0.426}}], "meta-GGAs": [{"method": "LAK", "program": "VASP 6.6.1", "values": {"formation energy": -0.47}}, {"method": "MS2", "program": "VASP 6.6.1", "values": {"formation energy": -0.518}}, {"method": "r²SCAN", "program": "our DFT code", "values": {"formation energy": -0.468, "cohesive energy": 2.42}, "vCPU_hours": 0.0056, "longest_run": "Our DFT code, r²SCAN single point (2 atoms, 8×8×8 k-mesh, spin-polarised): 1 s on 4 vCPUs (Intel Xeon)"}, {"method": "r²SCAN", "program": "VASP 6.6.1", "values": {"formation energy": -0.471, "cohesive energy": 2.43}}, {"method": "r²SCAN", "program": "ABINIT 10.8.3", "values": {"formation energy": -0.468}}, {"method": "r²SCAN+D3", "program": "our DFT code", "values": {"formation energy": -0.51}, "vCPU_hours": 0.0067, "longest_run": "Our DFT code, r²SCAN+D3 single point (2 atoms, 8×8×8 k-mesh, spin-polarised): 1 s on 4 vCPUs (Intel Xeon)"}, {"method": "r²SCAN+D4", "program": "our DFT code", "values": {"formation energy": -0.496}, "vCPU_hours": 0.0067, "longest_run": "Our DFT code, r²SCAN+D4 relaxation (2 atoms, 8×8×8 k-mesh, 4 steps): 2 s on 4 vCPUs (Intel Xeon)"}, {"method": "r²SCAN+rVV10", "program": "our DFT code", "values": {"formation energy": -0.48, "cohesive energy": 2.46}, "vCPU_hours": 0.011, "longest_run": "Our DFT code, r²SCAN+rVV10 single point with band energies (2 atoms, 8×8×8 k-mesh, bands at 133 k-points): 4 s on 4 vCPUs (Intel Xeon)"}, {"method": "SCAN", "program": "VASP 6.6.1", "values": {"formation energy": -0.488}}], "hybrid functionals": [{"method": "B3LYP", "program": "our DFT code", "values": {"formation energy": -0.529}, "vCPU_hours": 0.03, "longest_run": "Our DFT code, B3LYP relaxation (2 atoms, 6×6×6 k-mesh, 3 steps): 3 s on 16 vCPUs (Intel Xeon)"}, {"method": "HSE06", "program": "our DFT code", "values": {"formation energy": -0.451}, "vCPU_hours": 0.026, "longest_run": "Our DFT code, HSE06 relaxation (2 atoms, 6×6×6 k-mesh, 4 steps): 3 s on 16 vCPUs (Intel Xeon)"}, {"method": "HSE06", "program": "VASP 6.6.1", "values": {"formation energy": -0.452}}, {"method": "HSE06+D3", "program": "our DFT code", "values": {"formation energy": -0.541}, "vCPU_hours": 0.047, "longest_run": "Our DFT code, HSE06+D3 relaxation (2 atoms, 6×6×6 k-mesh, 5 steps): 4 s on 16 vCPUs (Intel Xeon)"}, {"method": "HSEsol", "program": "our DFT code", "values": {"formation energy": -0.481}, "vCPU_hours": 0.032, "longest_run": "Our DFT code, HSEsol relaxation (2 atoms, 6×6×6 k-mesh, 4 steps): 3 s on 16 vCPUs (Intel Xeon)"}, {"method": "PBE0", "program": "our DFT code", "values": {"formation energy": -0.46}, "vCPU_hours": 0.034, "longest_run": "Our DFT code, PBE0 relaxation (2 atoms, 6×6×6 k-mesh, 4 steps): 4 s on 16 vCPUs (Intel Xeon)"}, {"method": "r²SCAN0", "program": "our DFT code", "values": {"formation energy": -0.496}, "vCPU_hours": 0.026, "longest_run": "Our DFT code, r²SCAN0 relaxation (2 atoms, 6×6×6 k-mesh, 4 steps): 3 s on 16 vCPUs (Intel Xeon)"}, {"method": "r²SCANh", "program": "our DFT code", "values": {"formation energy": -0.479}, "vCPU_hours": 0.022, "longest_run": "Our DFT code, r²SCANh relaxation (2 atoms, 6×6×6 k-mesh, 3 steps): 2 s on 16 vCPUs (Intel Xeon)"}], "the RPA": [{"method": "RPA", "program": "VASP 6.6.1", "structure_from": "r²SCAN", "uncertainty_of_the_calculation": {"formation energy": 0.03, "cohesive energy": 0.05}, "notes": ["The RPA's orbitals, r²SCAN's and not PBEsol's, were chosen here partly because they matched measured energies and volumes slightly better, in tests that may have included this crystal."], "values": {"formation energy": -0.48, "cohesive energy": 2.36}}], "quantum Monte Carlo and coupled clusters": [{"method": "AFQMC", "program": "Our DFT code; VASP 6.6.1", "structure_from": "r²SCAN", "uncertainty_of_the_calculation": {"cohesive energy": 0.06}, "notes": ["Our DFT code calculated the energy by auxiliary-field quantum Monte Carlo (AFQMC) for the structure that r²SCAN relaxed, in a supercell of 32 atoms at one k-point, with a basis made from PBEsol's orbitals. VASP carried it to the infinite crystal by the random-phase approximation (RPA) on Hartree–Fock orbitals."], "values": {"cohesive energy": 2.48}}, {"method": "diffusion Monte Carlo", "program": "QMCPACK 4.4.0; Quantum ESPRESSO 7.5", "structure_from": "r²SCAN", "uncertainty_of_the_calculation": {"cohesive energy": 0.07}, "values": {"cohesive energy": 2.46}}]}, "without_a_value": [{"methods": ["revTPSS in VASP"], "why": "Our set-up doesn't run it."}, {"methods": ["r²SCAN-L in VASP"], "why": "Our set-up doesn't run it."}, {"methods": ["OFR2 in VASP"], "why": "Our set-up doesn't run it."}]}